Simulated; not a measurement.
{"formula": "La2MgIr4Sb3", "space_group": "P-4m2", "property": "relaxed structure and formation energy", "method": {"name": "r²SCAN", "program": "our DFT code", "known_error": "On compounds other than oxides and halides in our tests, it missed measured formation enthalpies by 0.06 eV per atom and volumes by 1.6% on average. Its competing phases and elements may have used any of our builds. Put on one zero, their energies agreed within 0.13 meV per atom in nine of ten, but about one magnetic run in fifty ended in another state."}, "notes": ["A learned potential took the relaxation's first steps, and DFT finished it. No distortion of lower symmetry was looked for, except any that an order of spins or orbitals brings, so the crystal may be unstable against one.", "The values with spin–orbit coupling rest on a further run, with no atom moved. All the others leave it out. In our tests on six compounds, our DFT code and VASP differed by 0.01 eV per atom on average in the coupling's effect on the formation energy.", "The hull is built from a list of measured and predicted phases of these elements, in the same method. Most of those were relaxed by a learned potential and then loosely by DFT, which in a few left the potential's cell as it was.", "In our tests the cohesive energies of 22 transition metals missed by 0.4 eV per atom on average, and a compound carries its elements' errors in proportion.", "The states at the Fermi level are averaged over about 0.1 eV.", "A label such as Ir1 counts that element's sites, in the structure's order.", "Our list of phases has no other structure of this formula, so none was compared."], "values": {"formation_energy_eV_per_atom": -0.761, "energy_above_hull_meV_per_atom": 39, "cohesive_energy_eV_per_atom": 5.33, "band_gap_eV": 0.0, "states_at_fermi_level_per_eV_per_atom": 0.41, "unenhanced_sommerfeld_coefficient_mJ_per_K2_per_mol_of_atoms": 0.96, "density_g_per_cm3": 11.23, "volume_Å3_per_atom": 21.23, "magnetic_order": "none", "formation_energy_with_spin_orbit_eV_per_atom": -0.741, "band_gap_with_spin_orbit_eV": 0.0, "states_at_fermi_level_with_spin_orbit_per_eV_per_atom": 0.43, "dimensions_of_bonding": 3, "is_polar": false, "nearest_neighbours_Å": {"Ir–Sb": 2.57, "Mg–Ir": 2.67, "La–Ir": 3.3}, "neighbours": {"La": "8 Ir (4 at 3.30 and 4 at 3.59 Å), 6 Sb (4 at 3.36 and 2 at 3.52 Å) and 2 Mg at 3.52 Å", "Mg": "4 Ir at 2.67 Å, 4 Sb at 3.07 Å and 4 La at 3.52 Å [distorted cuboctahedron]", "Ir1 and Ir2": "4 Sb at 2.64 Å, 4 Ir at 3.07 Å and 4 La at 3.59 Å", "Ir3": "3 Sb (1 at 2.57 and 2 at 2.67 Å), 2 Mg at 2.67 Å and 4 La at 3.30 Å", "Sb1": "4 Ir at 2.67 Å, 4 Mg at 3.07 Å and 4 La at 3.52 Å [distorted cuboctahedron]", "Sb2": "5 Ir (1 at 2.57 and 4 at 2.64 Å) and 4 La at 3.36 Å"}, "lowest_mixture_of_other_formulas": [{"formula": "La2Ir3Sb4", "space_group": "Pnma", "share_of_atoms": 0.45, "formation_energy_eV_per_atom": -0.86, "structure_is_from": "the Materials Project"}, {"formula": "MgIr3", "space_group": "Imm2", "share_of_atoms": 0.267, "formation_energy_eV_per_atom": -0.28, "structure_is_by_analogy": true}, {"formula": "LaSb", "space_group": "Fm-3m", "share_of_atoms": 0.2, "formation_energy_eV_per_atom": -1.534, "structure_is_from": "the Materials Project"}, {"formula": "Mg2Ir3", "space_group": "C2/m", "share_of_atoms": 0.083, "formation_energy_eV_per_atom": -0.377, "structure_is_from": "the Materials Project"}], "energy_above_that_mixture_meV_per_atom": 39}, "structure": {"cell": {"a": 4.346, "c": 11.242}, "sites": [["La", "2g", 0, 0.5, 0.246], ["Mg", "1a", 0, 0, 0], ["Ir", "1c", 0.5, 0.5, 0.5], ["Ir", "1d", 0, 0, 0.5], ["Ir", "2g", 0, 0.5, 0.8616], ["Sb", "1b", 0.5, 0.5, 0], ["Sb", "2g", 0, 0.5, 0.6334]], "relaxed_in": "r²SCAN", "before_relaxation": {"source": "a calculated one from the Alexandria database", "space_group": "P-4m2", "cell": {"a": 4.36, "c": 11.359}, "sites": [["La", "2g", 0, 0.5, 0.246], ["Mg", "1a", 0, 0, 0], ["Ir", "1c", 0.5, 0.5, 0.5], ["Ir", "1d", 0, 0, 0.5], ["Ir", "2g", 0, 0.5, 0.8607], ["Sb", "1b", 0.5, 0.5, 0], ["Sb", "2g", 0, 0.5, 0.6336]]}}, "notes_on_the_results": {"notes": ["The formation energy is relative to double hcp La, hcp Mg, fcc Ir and rhombohedral Sb.", "No lower state came from starting with parallel or opposed spins."]}, "run_times": {"relaxation_and_ground_state": ["The learned potential PET-MAD, first guess at the structure, which DFT may not use (10 atoms): 10 s on 4 vCPUs (Intel Xeon).", "Our DFT code, r²SCAN single point, 11 runs: from 14 s (10 atoms, 144 k-points, light settings) to 38 s (10 atoms, 144 k-points, spin-polarised, light settings) on 4 vCPUs (AMD EPYC), summing to 4.9 min.", "Our DFT code, r²SCAN single point (20 atoms, 72 k-points, spin-polarised, light settings): 22 s on 16 vCPUs (AMD EPYC).", "Our DFT code, r²SCAN relaxation (10 atoms, 196 k-points, 6 steps): 14 s on 16 vCPUs (AMD EPYC).", "Our DFT code, r²SCAN single point with band energies (10 atoms, 200 k-points, bands at 121 k-points): 15 s on 16 vCPUs (AMD EPYC).", "Our DFT code, r²SCAN single point with density of states (10 atoms, 147 k-points, 1,176-point k-mesh for the density of states): 17 s on 16 vCPUs (AMD EPYC).", "Our DFT code, r²SCAN+SOC single point with density of states (10 atoms, 147 k-points, 1,176-point k-mesh for the density of states): 42 s on 16 vCPUs (AMD EPYC).", "Together these used 50 vCPU-minutes."]}}